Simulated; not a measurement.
{"material": "Mo₀.₂₅W₀.₇₅Se₂ on SnSe₂", "family": "stacked monolayers of unlike semiconductors", "design": {"first": "SnSe2", "second": "Mo0.25W0.75Se2"}, "what": "The band offsets of one monolayer on another. The barrier for an electron is the second sheet's conduction edge less the first's, and for a hole the first's valence edge less the second's. Where a sheet's two faces are of different elements, the one named last faces the other sheet. A polar sheet's free structure may be given either way up. No sheet's stability was tested. Structures are Cartesian, in Å.", "method": "Each free sheet is relaxed in r²SCAN+rVV10 within its structure type, after a rough relaxation in PBEsol. Its band edges against the vacuum are HSE06's, with r²SCAN's shift by spin–orbit coupling. A slightly strained common cell, relaxed in r²SCAN+rVV10, adds the dipole that joining makes. It stands for a twisted or incommensurate stack, on which the spacing and binding depend. The sheets' mixing of states and screening of each other are left out, as are excitons, and an alloy is one ordered cell. All is in VASP, without spin polarisation.", "check_against_measurements": {"summary": "No barrier for electrons was scored against a measurement in this family. Five between dichalcogenides of Mo, W or Pt were missed by 0.07 eV on average (Baranowski 2017, Li 2021, Catanzaro 2023, Zhao 2024, Zhang 2025). The one that was found for another sheet, from MoS₂ into BN, is converted from two measurements for holes that disagree (Xing 2020, Huberich 2026), and the calculation is 1.3 eV under their mean. The barrier for holes failed its check, mostly through doubtful measurements that it missed by up to 2.8 eV, as from WSe₂ into SnS₂ (Zribi 2019). It was 0.4 to 0.5 eV too small into BN from three dichalcogenides (Ulstrup 2019, Sushko 2020, Magorrian 2022), and 0.4 too large from MoSe₂ into PbI₂ (Xiao 2020). From WS₂ into GaS it is 0.97 eV, against 0.58 for stoichiometric GaS and 0.92 for a sulphur-poor film (Lu 2021). The least change below is a guess from those misses. No binding energy was checked.", "properties": {"barrier for electrons": {"bar": "unchecked", "least_change_taken_as_resolved": "0.6 eV"}}, "failed": {"barrier for holes": "an error in a change of 1.12 eV, against a bar of 0.35 and 1.07 for predicting no change, mostly through three doubtful measurements among nine"}}, "first": {"name": "SnSe2", "formula": "SnSe2", "structure_type": "octahedra, like CdI₂", "edges_against_the_facing_vacuum_eV": {"r2SCAN": {"valence": -6.34, "conduction": -5.214}, "HSE06": {"valence": -6.574, "conduction": -5.08}, "HSE06_with_spin_orbit_shift": {"valence": -6.52, "conduction": -5.068}}, "edges_in_this_cell's_zone": ["Γ", "M"], "gap_eV": 1.452, "least_direct_gap_eV": 1.83, "vacuum_rise_from_far_to_facing_side_eV": -0.0, "before_relaxing": {"symbols": ["Se", "Sn", "Se"], "cell": [[3.7037, 0.0, 0.0], [-1.85185, 3.207498, 0.0], [0.0, 0.0, 16.922763]], "positions": [[-0.0, 2.138332, 7.0], [0.0, 0.0, 8.461381], [1.85185, 1.069166, 9.922763]]}, "relaxed": {"symbols": ["Se", "Sn", "Se"], "cell": [[3.819432, 0.0, 0.0], [-1.909716, 3.307725, 0.0], [0.0, 0.0, 17.158352]], "positions": [[-0.0, 2.20515, 7.0], [-0.0, 0.0, 8.579176], [1.909716, 1.102575, 10.158352]]}}, "second": {"name": "Mo0.25W0.75Se2", "formula": "MoW3Se8", "structure_type": "trigonal prisms, with the metals ordered in a 2×2 cell", "edges_against_the_facing_vacuum_eV": {"r2SCAN": {"valence": -5.37, "conduction": -3.743}, "HSE06": {"valence": -5.562, "conduction": -3.591}, "HSE06_with_spin_orbit_shift": {"valence": -5.36, "conduction": -3.618}}, "edges_in_this_cell's_zone": ["K", "K"], "gap_eV": 1.741, "least_direct_gap_eV": 1.741, "vacuum_rise_from_far_to_facing_side_eV": -0.0, "before_relaxing": {"symbols": ["Se", "Mo", "Se", "Se", "W", "Se", "Se", "W", "Se", "Se", "W", "Se"], "cell": [[6.7072, 0.0, 0.0], [-3.3536, 5.808606, 0.0], [0.0, 0.0, 17.349461]], "positions": [[-0.0, 1.936202, 7.0], [0.0, 0.0, 8.674731], [-0.0, 1.936202, 10.349461], [-1.6768, 4.840505, 7.0], [-1.6768, 2.904303, 8.674731], [-1.6768, 4.840505, 10.349461], [3.3536, 1.936202, 7.0], [3.3536, 0.0, 8.674731], [3.3536, 1.936202, 10.349461], [1.6768, 4.840505, 7.0], [1.6768, 2.904303, 8.674731], [1.6768, 4.840505, 10.349461]]}, "relaxed": {"symbols": ["Se", "Mo", "Se", "Se", "W", "Se", "Se", "W", "Se", "Se", "W", "Se"], "cell": [[6.612208, 0.0, 0.0], [-3.306104, 5.72634, 0.0], [0.0, 0.0, 17.330514]], "positions": [[-0.0, 1.909514, 7.0], [-0.0, 0.0, 8.665257], [-0.0, 1.909514, 10.330514], [-1.652416, 4.771583, 7.0], [-1.647469, 2.866394, 8.665257], [-1.652416, 4.771583, 10.330514], [3.306104, 1.90878, 7.003111], [-0.0, 5.719893, 8.665257], [3.306104, 1.90878, 10.327403], [1.652416, 4.771583, 7.0], [1.647469, 2.866394, 8.665257], [1.652416, 4.771583, 10.330514]]}}, "alignment": "type II, with electrons in SnSe₂ and holes in Mo₀.₂₅W₀.₇₅Se₂, 0.31 eV apart", "barriers_from_first_into_second_eV": {"electron": 1.428, "hole": -1.139}, "stack": {"principal_strains": [[-0.0196, -0.0196], [0.0209, 0.0209]], "spacing_A": 3.512, "rigid_binding_meV_per_A2": 15.11, "rise_of_second_sheet_by_the_dipole_eV": -0.021, "before_relaxing": {"symbols": ["Se", "Sn", "Se", "Se", "Sn", "Se", "Se", "Sn", "Se", "Se", "Sn", "Se", "Se", "Sn", "Se", "Se", "Sn", "Se", "Se", "Sn", "Se", "Se", "Sn", "Se", "Se", "Sn", "Se", "Se", "Sn", "Se", "Se", "Sn", "Se", "Se", "Sn", "Se", "Se", "Sn", "Se", "Se", "Mo", "Se", "Se", "W", "Se", "Se", "W", "Se", "Se", "W", "Se", "Se", "Mo", "Se", "Se", "W", "Se", "Se", "W", "Se", "Se", "W", "Se", "Se", "Mo", "Se", "Se", "W", "Se", "Se", "W", "Se", "Se", "W", "Se", "Se", "Mo", "Se", "Se", "W", "Se", "Se", "W", "Se", "Se", "W", "Se"], "cell": [[13.500555, 0.0, 0.0], [-6.750277, 11.691823, 0.0], [0.0, 0.0, 23.764866]], "positions": [[3.634765, 8.69392, 7.0], [3.115513, 10.792452, 8.579176], [1.557756, 9.293501, 10.158352], [6.231025, 5.995807, 7.0], [5.711773, 8.094339, 8.579176], [4.154017, 6.595388, 10.158352], [8.827286, 3.297694, 7.0], [8.308034, 5.396226, 8.579176], [6.750278, 3.897274, 10.158352], [11.423546, 0.599581, 7.0], [10.904294, 2.698113, 8.579176], [9.346538, 1.199161, 10.158352], [0.0, 7.794549, 7.0], [-0.519252, 9.893081, 8.579176], [-2.077008, 8.39413, 10.158352], [2.596261, 5.096436, 7.0], [2.077009, 7.194968, 8.579176], [0.519252, 5.696016, 10.158352], [5.192521, 2.398323, 7.0], [4.673269, 4.496855, 8.579176], [3.115513, 2.997903, 10.158352], [1.038504, 11.392033, 7.0], [7.26953, 1.798742, 8.579176], [5.711773, 0.29979, 10.158352], [-3.634765, 6.895178, 7.0], [-4.154017, 8.99371, 8.579176], [7.788782, 7.494759, 10.158352], [-1.038504, 4.197065, 7.0], [-1.557756, 6.295597, 8.579176], [10.385042, 4.796645, 10.158352], [1.557756, 1.498952, 7.0], [1.038504, 3.597484, 8.579176], [-0.519252, 2.098532, 10.158352], [-2.59626, 10.492662, 7.0], [3.634765, 0.899371, 8.579176], [-4.673269, 11.092243, 10.158352], [7.26953, 9.593291, 7.0], [0.0, 0.0, 8.579176], [5.192521, 10.192872, 10.158352], [-1.37692, 5.041218, 16.764866], [-3.065139, 6.015912, 15.099609], [-1.37692, 5.041218, 13.434352], [1.99692, 5.041218, 16.764866], [0.310001, 6.00933, 15.099609], [1.99692, 5.041218, 13.434352], [10.435416, 2.118637, 16.761755], [1.99187, 3.096247, 15.099609], [10.435416, 2.118637, 13.437463], [0.31, 2.119387, 16.764866], [-1.371869, 3.096246, 15.099609], [0.31, 2.119387, 13.434352], [5.373357, 5.041218, 16.764866], [3.685139, 6.015912, 15.099609], [5.373357, 5.041218, 13.434352], [8.747198, 5.041218, 16.764866], [7.060278, 6.00933, 15.099609], [8.747198, 5.041218, 13.434352], [3.685139, 2.118637, 16.761755], [8.742147, 3.096247, 15.099609], [3.685139, 2.118637, 13.437463], [7.060278, 2.119387, 16.764866], [5.378408, 3.096246, 15.099609], [7.060278, 2.119387, 13.434352], [-4.752059, 10.88713, 16.764866], [0.31, 0.17, 15.099609], [-4.752059, 10.88713, 13.434352], [-1.378218, 10.88713, 16.764866], [-3.065138, 11.855242, 15.099609], [-1.378218, 10.88713, 13.434352], [7.060278, 7.964549, 16.761755], [-1.383269, 8.942158, 15.099609], [7.060278, 7.964549, 13.437463], [-3.065138, 7.965298, 16.764866], [-4.747008, 8.942158, 15.099609], [-3.065138, 7.965298, 13.434352], [1.998218, 10.88713, 16.764866], [7.060277, 0.17, 15.099609], [1.998218, 10.88713, 13.434352], [5.372059, 10.88713, 16.764866], [3.68514, 11.855242, 15.099609], [5.372059, 10.88713, 13.434352], [0.31, 7.964549, 16.761755], [5.367008, 8.942158, 15.099609], [0.31, 7.964549, 13.437463], [3.685139, 7.965298, 16.764866], [2.00327, 8.942158, 15.099609], [3.685139, 7.965298, 13.434352]]}, "relaxed": {"symbols": ["Se", "Sn", "Se", "Se", "Sn", "Se", "Se", "Sn", "Se", "Se", "Sn", "Se", "Se", "Sn", "Se", "Se", "Sn", "Se", "Se", "Sn", "Se", "Se", "Sn", "Se", "Se", "Sn", "Se", "Se", "Sn", "Se", "Se", "Sn", "Se", "Se", "Sn", "Se", "Se", "Sn", "Se", "Se", "Mo", "Se", "Se", "W", "Se", "Se", "W", "Se", "Se", "W", "Se", "Se", "Mo", "Se", "Se", "W", "Se", "Se", "W", "Se", "Se", "W", "Se", "Se", "Mo", "Se", "Se", "W", "Se", "Se", "W", "Se", "Se", "W", "Se", "Se", "Mo", "Se", "Se", "W", "Se", "Se", "W", "Se", "Se", "W", "Se"], "cell": [[13.500555, 0.0, 0.0], [-6.750277, 11.691823, 0.0], [0.0, 0.0, 24.007182]], "positions": [[3.634081, 8.693154, 7.000119], [3.114307, 10.790959, 8.60368], [1.56021, 9.293097, 10.211734], [6.230865, 5.997138, 7.001609], [5.711767, 8.094523, 8.602464], [4.154669, 6.589776, 10.210648], [8.828363, 3.29754, 7.002567], [8.308911, 5.396785, 8.603826], [6.750867, 3.896946, 10.210403], [11.42222, 0.598594, 7.001173], [10.904193, 2.697054, 8.604275], [9.345577, 1.196806, 10.210001], [0.000546, 7.794082, 7.001451], [-0.519774, 9.892063, 8.603872], [-2.072794, 8.398412, 10.208258], [2.595917, 5.098564, 7.001253], [2.077223, 7.19564, 8.604759], [0.517601, 5.697031, 10.212227], [5.191577, 2.399027, 7.001793], [4.672148, 4.498131, 8.603733], [3.109938, 3.000669, 10.207574], [1.036802, 11.390709, 7.002015], [7.269811, 1.797908, 8.604365], [5.714249, 0.30557, 10.207742], [-3.632016, 6.894495, 7.001564], [-4.152617, 8.993492, 8.600801], [7.794314, 7.49268, 10.205543], [-1.037726, 4.196563, 7.000602], [-1.556298, 6.294012, 8.604377], [10.384074, 4.798129, 10.210245], [1.557955, 1.500022, 7.000464], [1.038369, 3.599022, 8.603141], [-0.525597, 2.098406, 10.205109], [-2.596048, 10.493097, 7.0], [3.634593, 0.900998, 8.601663], [-4.67247, 11.094172, 10.199992], [7.269643, 9.592219, 7.00038], [-0.000423, 0.000329, 8.598636], [5.192417, 10.186135, 10.204169], [-1.375006, 5.040344, 17.002525], [-3.065582, 6.014427, 15.360323], [-1.373323, 5.039776, 13.715019], [1.995794, 5.041025, 17.002037], [0.310849, 6.007787, 15.358775], [1.998126, 5.040121, 13.715498], [10.435072, 2.11949, 16.998613], [1.993219, 3.097146, 15.3622], [10.438332, 2.120542, 13.721914], [0.310488, 2.122371, 17.005101], [-1.369289, 3.09752, 15.361099], [0.315324, 2.121287, 13.724354], [5.37497, 5.040279, 17.002635], [3.685678, 6.016928, 15.35946], [5.373851, 5.041039, 13.715388], [8.74533, 5.040048, 17.002222], [7.058978, 6.007996, 15.360709], [8.74369, 5.041228, 13.716115], [3.686114, 2.118915, 16.99991], [8.740386, 3.096786, 15.358825], [3.687566, 2.114478, 13.72586], [7.060541, 2.121338, 17.002649], [5.381205, 3.096618, 15.359594], [7.060201, 2.119667, 13.715117], [-4.750267, 10.885839, 17.007182], [0.310819, 0.171105, 15.366728], [-4.751347, 10.884726, 13.730615], [-1.379035, 10.885553, 17.003454], [3.686152, 0.160693, 15.364691], [-1.381851, 10.881527, 13.720361], [7.059164, 7.964158, 17.000422], [-1.385845, 8.940376, 15.360874], [7.05585, 7.96772, 13.728036], [-3.06515, 7.966178, 17.004302], [-4.747235, 8.941316, 15.365117], [-3.069335, 7.964489, 13.721018], [1.999493, 10.886363, 17.002764], [7.060268, 0.169693, 15.359982], [1.999677, 10.887128, 13.715788], [5.369712, 10.886992, 17.005087], [10.434618, 0.164311, 15.361728], [5.37148, 10.890654, 13.72592], [0.309923, 7.964252, 16.997634], [5.363388, 8.944352, 15.363308], [0.30875, 7.963198, 13.718263], [3.684239, 7.96746, 17.002929], [2.003443, 8.943639, 15.359208], [3.683409, 7.971024, 13.715982]]}}, "run_times": ["r²SCAN+rVV10 relaxation of a free sheet in VASP, on 8×8 k-points (3 atoms): 211 s on 16 vCPUs (AMD EPYC).", "r²SCAN and HSE06 bands of a free sheet in VASP, on 12×12 k-points (3 atoms): 139 s on 16 vCPUs (Intel Xeon).", "r²SCAN bands of a free sheet with spin–orbit coupling in VASP, on 24×24 k-points (3 atoms): 206 s on 16 vCPUs (AMD EPYC).", "r²SCAN+rVV10 relaxation of a free sheet in VASP, on 5×5 k-points (12 atoms): 1,247 s on 16 vCPUs (Intel Xeon).", "r²SCAN and HSE06 bands of a free sheet in VASP, on 6×6 k-points (12 atoms): 261 s on 60 vCPUs (Intel Xeon).", "r²SCAN bands of a free sheet with spin–orbit coupling in VASP, on 6×6 k-points (12 atoms): 199 s on 60 vCPUs (Intel Xeon).", "r²SCAN+rVV10 search for the stack's spacing in VASP, on 2×2 k-points (87 atoms): 1,801 s on 60 vCPUs (AMD EPYC).", "r²SCAN+rVV10 relaxation of the stack in VASP, on 2×2 k-points (87 atoms): 1,662 s on 60 vCPUs (AMD EPYC).", "r²SCAN+rVV10 energy and dipole of the stack in VASP, on 2×2 k-points (87 atoms): 1,031 s on 60 vCPUs (AMD EPYC).", "r²SCAN+rVV10 energy and dipole of the stack's lower sheet in VASP, on 2×2 k-points (39 atoms): 567 s on 60 vCPUs (AMD EPYC).", "r²SCAN+rVV10 energy and dipole of the stack's upper sheet in VASP, on 2×2 k-points (48 atoms): 785 s on 60 vCPUs (Intel Xeon)."]}